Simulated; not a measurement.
{"formula": "CuZn3InS5", "space_group": "P1", "property": "doping limits", "method": {"name": "r²SCAN supercells of the charged native defects, at one k-point, corrected for their size, and set against HSE06's band edges", "program": "VASP 6.6.1, with our DFT code for the band edges and the permittivity, and pydefect 0.10.1 for the correction", "known_error": "Where two crystals' limits differed by 0.75 eV or more, the one with the lower value had reached the higher measured carrier density in 26 of 26 p-type pairs, mostly against three oxides, and 36 of 47 n-type ones, and in wide gaps the limits can be too hopeful by 0.7 eV or more."}, "notes": ["A limit is the Fermi level at which the first of these native defects costs nothing, and says nothing of whether a dopant dissolves or is shallow.", "The remaining notes are on the crystal's structure and ground state.", "r²SCAN puts Cu's and Ag's filled d levels too high, so such a compound's gap is typically 0.6 to 1.1 eV too narrow, and can close."], "structure": {"cell": {"a": 6.321, "b": 6.658, "c": 10.172, "alpha": 109.11, "beta": 90.02, "gamma": 89.97}, "sites": [["Cu", "1a", 0, 0, 0], ["Cu", "1a", 0.4993, 0.8712, 0.3973], ["Zn", "1a", 0.0033, 0.2028, 0.4015], ["Zn", "1a", 0.4972, 0.265, 0.2067], ["Zn", "1a", 0.496, 0.4629, 0.5892], ["Zn", "1a", 0.4987, 0.6697, 0.0017], ["Zn", "1a", 0.9903, 0.4022, 0.7944], ["Zn", "1a", 0.9972, 0.7995, 0.598], ["In", "1a", 0.499, 0.0616, 0.7994], ["In", "1a", 0.9978, 0.5984, 0.1997], ["S", "1a", 0.3627, 0.9988, 0.0099], ["S", "1a", 0.3657, 0.4143, 0.7971], ["S", "1a", 0.3674, 0.7907, 0.5868], ["S", "1a", 0.3694, 0.1957, 0.3999], ["S", "1a", 0.3907, 0.6001, 0.2006], ["S", "1a", 0.8624, 0.88, 0.4077], ["S", "1a", 0.8675, 0.2478, 0.1984], ["S", "1a", 0.8677, 0.6714, 0.9895], ["S", "1a", 0.8672, 0.4698, 0.5974], ["S", "1a", 0.8913, 0.0678, 0.8014]], "relaxed_in": "r²SCAN", "starting_structure": "a calculated one from the Materials Project"}, "values": {"host_band_gap_eV": 2.18, "p_type_limit_above_valence_band_eV": 0.51, "n_type_limit_below_conduction_band_eV": 0.63, "growth_for_these_limits": "the best for each doping"}, "ground_state": {"method": "r²SCAN", "program": "our DFT code", "energy_above_hull_meV_per_atom": 11, "magnetic_order": "none"}, "notes_on_the_results": {"notes": ["The limits are from vacancies of Cu, Zn, In and S; interstitial Cu, Zn, In and S; the antisites S on Cu, S on Zn, S on In, Cu on S, Zn on S, Zn on Cu, In on S, In on Cu, In on Zn, Cu on Zn, Cu on In and Zn on In. Of the sites of Zn and S, only three each were calculated. Net charges are in brackets, with any spin. With its electrons paired, each is taken at its usual charges, or, if it has none, at growing charges of both signs, up to one that is too great for it, and beyond 4 only as far as its ions' full charges lead. Unpaired electrons are tried where one of those states has a level for them. A listed state needn't be the defect's stable one anywhere in the gap, and at a high charge may include carriers that the host traps beside it. The supercell has 80 atoms, and its images lie 12.0 Å apart. There, at one mean-value k-point, away from Γ, VASP relaxed 159 defect structures with PBEsol, and then, with r²SCAN, each defect's best at each charge that it held. A relaxation stops, often at its first step in the second functional, once it is predicted to gain under 4 meV more in the first or 8 meV in the second, and that gain is counted. One that runs out of steps may have up to 50 meV left. The size correction (after Kumagai and Oba) uses a static permittivity of 8.9 to 9.6 by axis.", "Aligned by the mean electrostatic potential, HSE06's valence-band top lies 0.68 eV below r²SCAN's, and its conduction-band bottom 0.17 eV above r²SCAN's, whose gap is 1.33 eV with the supercell's settings. The chemical potentials are bounded by the crystal's competing phases, calculated in our DFT code with r²SCAN at 0 K. Any lower form of its own formula is ignored. These energies put the crystal 11 meV per atom above its competing phases of other formulas, which is within the functional's error, so it is taken as level with them, which narrows the chemical potentials' range or fixes them.", "p-type limit: 0.51 eV, counted from the valence-band top into the gap. With the Fermi level there, Zn on Cu (+) costs nothing. This is with chemical potentials, counted from the elements at 0 K, of −0.59 eV for Cu, −1.91 eV for Zn, −1.86 eV for In and −0.05 eV for S, in equilibrium with solid ZnS from the Materials Project, solid CuInS₂ from the Materials Project, solid Cu₂InS₃ from Alexandria and solid CuIn₅S₈ from the Materials Project. The limit depends on how stable solid Cu₂InS₃ really is, for which only a predicted structure was used.", "In that growth, with the Fermi level at the valence-band top, the formation energies, in the order in which the donors would pin it, are −0.51 eV for Zn on Cu (+), −0.50 eV for In on Zn (+), −0.32 eV for In on Cu (2+), 1.59 eV for the S vacancy (2+), 1.69 eV for interstitial Zn (2+), 2.55 eV for interstitial In (3+), 0.99 eV for interstitial Cu (+), 3.43 eV for In on S (3+), 3.62 eV for Cu on S (3+), 1.41 eV for In on Cu (+, spin 1/2), 3.03 eV for interstitial In (2+, spin 1/2), 1.75 eV for S on Cu (+), 1.82 eV for S on In (+), 3.76 eV for Cu on S (2+, spin 1/2), 3.78 eV for Zn on S (2+), 3.85 eV for In on S (2+, spin 1/2), 3.09 eV for interstitial Zn (+, spin 1/2), 3.14 eV for Cu on S (+), 3.86 eV for interstitial In (+), 4.50 eV for In on S (+) and 4.98 eV for Zn on S (+, spin 1/2). Where a defect costs more at a greater charge, by these energies it never takes that charge with the Fermi level in the gap. Zn on Cu (+) has 4 S at 2.33 to 2.37 Å, where Cu had 4 S at 2.31 Å.", "n-type limit: 0.63 eV, counted from the conduction-band bottom into the gap. With the Fermi level there, Cu on Zn (−) costs nothing. This is with chemical potentials, counted from the elements at 0 K, of −0.08 eV for Cu, −0.89 eV for Zn, −0.33 eV for In and −1.07 eV for S, in equilibrium with solid ZnS from the Materials Project, solid CuInS₂ from the Materials Project, solid CuIn₅S₈ from the Materials Project and solid InS from the Materials Project.", "In that growth, with the Fermi level at the conduction-band bottom, the formation energies, in the order in which the acceptors would pin it, are −0.63 eV for Cu on Zn (−), −0.59 eV for Zn on In (−), −0.47 eV for the Cu vacancy (−), −0.44 eV for the Zn vacancy (2−), −0.41 eV for Cu on In (2−), 0.63 eV for the In vacancy (3−), 0.25 eV for Cu on In (−, spin 1/2), 1.12 eV for the In vacancy (2−, spin 1/2), 2.20 eV for the S vacancy (2−), 3.66 eV for Cu on S (3−), 3.85 eV for In on S (3−), 5.22 eV for In on S (4−, spin 1/2), 6.61 eV for Zn on S (5−, spin 1/2), 5.33 eV for Zn on S (4−), 1.35 eV for In on Zn (−), 1.37 eV for the Zn vacancy (−, spin 1/2), 2.95 eV for interstitial S (2−), 3.23 eV for Cu on S (2−, spin 1/2), 3.44 eV for In on S (2−, spin 1/2), 1.82 eV for the S vacancy (−, spin 1/2), 4.03 eV for Zn on S (2−), 2.79 eV for Cu on S (−), 3.10 eV for In on S (−), 3.19 eV for interstitial S (−, spin 1/2) and 3.75 eV for Zn on S (−, spin 1/2). Where a defect costs more at a greater charge, by these energies it never takes that charge with the Fermi level in the gap. Cu on Zn (−) has 4 S at 2.31 Å, where Zn had 4 S at 2.33 to 2.37 Å.", "S on Cu (3+), S on Cu (2+), S on Zn (4+), S on Zn (2+), S on Zn (+), S on Zn (3+), S on In (3+), S on In (2+), Zn on S (4+), Zn on S (3+), In on S (5+) and In on S (4+) are left out, since each doesn't hold that charge here, and takes electrons from the valence band or from distant atoms. Zn on S (3−) is left out, since it doesn't hold that charge here, and gives electrons to the conduction band or to distant atoms. Whether a defect holds a charge was tested only in PBEsol or r²SCAN, so a state that is left out might be held with the Fermi level between r²SCAN's band edge and HSE06's. The p-type limit lies beyond r²SCAN's own band edge, so such a state could pin the Fermi level sooner. A hole or an electron in a wide orbital that is made of a band's own states is taken to move with that band's edge from r²SCAN to HSE06. The formation energies above include that change, which is 0.68 eV for the Zn vacancy (−, spin 1/2)."]}, "run_times": {"this_property": ["Our DFT code, r²SCAN single point (20 atoms, 24 k-points): 15 s on 4 vCPUs (AMD EPYC 9R45).", "Our DFT code, HSE06 single point (20 atoms, 36 k-points): 3.3 min on 32 vCPUs (AMD EPYC).", "Our DFT code, r²SCAN single point with band energies (20 atoms, 75 k-points, bands at 4 k-points): 21 s on 16 vCPUs (AMD EPYC).", "Our DFT code, r²SCAN DFPT Γ-point phonons, permittivity and Born charges with their ground state (20 atoms, 60 k-points, further k-points of its own for the field's response): 7.4 min on 16 vCPUs (AMD EPYC).", "pydefect, finite-size charge corrections, 207 runs: 1 to 4 s each on 4 vCPUs, summing to 8.0 min.", "Its runs, timed or not, include those on the perfect crystal, and any on an element, but not those behind its hull of competing phases."]}}